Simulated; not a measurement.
{"formula": "VGa2Al", "space_group": "I-4m2", "property": "orbital make-up of the electronic states", "method": {"name": "r²SCAN, with Löwdin's projections of the states", "program": "our DFT code", "known_error": "In our tests on 61 crystals, our DFT code and VASP agreed within 0.05 eV on a centre and 1 point on a share nine times in ten, but another choice of orbitals often changes a share by 10 to 60% of itself, and typically moves a centre by 0.1 eV, or by 0.3 for an early metal's d and 0.7 for a metal's p."}, "notes": ["Our DFT code projects the states on free atoms' orbitals, made orthogonal by Löwdin's method, and our own script averages over energy, so counts and shares are approximate.", "A shell's centre is the mean energy of the middle 80% of its filled states, over all its element's atoms, and its marks are the means around their 10% and 90% points. Its count includes its share of the bonds, so a formally empty shell has one too.", "Energies are from the Fermi level, and states are counted down to −17 eV. A shell may have gaps between its marks, so its centre is a mean and needn't be a level. Weight in a distant band can pull a mark far out, and the centre too.", "Densities of states are of both spins, and are converged to about 5%, except beside narrow peaks and in dips. Those at the Fermi level are averaged over about 0.1 eV, so beside a steep edge they take in its tail.", "The rest of the states lies in shells that aren't named, such as most elements' outer s, or in no orbital, as between the atoms. Most metals' empty p shells aren't projected on, so their neighbours' counts and shares take in part of that weight."], "structure": {"cell": {"a": 3.7, "c": 8.375}, "sites": [["V", "2a", 0, 0, 0], ["Ga", "2b", 0, 0, 0.5], ["Ga", "2c", 0, 0.5, 0.25], ["Al", "2d", 0, 0.5, 0.75]], "relaxed_in": "r²SCAN", "starting_structure": "a calculated one from the Alexandria database"}, "values": {"filled_shells": {"V 3d": {"electrons_per_atom": 4.2, "centre_eV": -1.68, "lower_mark_eV": -4.5, "upper_mark_eV": -0.4}, "Ga 4s": {"electrons_per_atom": 1.0, "centre_eV": -6.89, "lower_mark_eV": -10.8, "upper_mark_eV": -2.5}, "Ga 4p": {"electrons_per_atom": 2.2, "centre_eV": -4.39, "lower_mark_eV": -9.2, "upper_mark_eV": -1.4}, "Al 3p": {"electrons_per_atom": 2.1, "centre_eV": -4.6, "lower_mark_eV": -9.9, "upper_mark_eV": -1.4}}, "states_at_the_fermi_level_per_eV_per_atom": 0.15, "mean_states_per_eV_per_atom_in_ranges_from_the_fermi_level": {"−1.5 to 0 eV": 0.49, "−0.3 to 0 eV": 0.26, "0 to 0.3 eV": 0.095, "0 to 1.5 eV": 0.62}, "shares_at_the_fermi_level_percent": {"V 3d": 89, "Ga 4p": 6, "Al 3p": 3, "the rest": 3}, "states_at_the_fermi_level_per_eV_per_atom_of_its_element": {"V 3d": 0.55, "Ga 4s": 0.0, "Ga 4p": 0.018, "Al 3p": 0.016}}, "ground_state": {"method": "r²SCAN", "program": "our DFT code", "energy_above_hull_meV_per_atom": 20, "magnetic_order": "none"}, "notes_on_the_results": {"notes": ["Within 1.5 eV of the Fermi level the density of states, per eV and atom and averaged over about 0.1 eV, is highest (1.60) at +1.05 eV. It stays above half of that from +0.73 to +1.23 eV. Within 1.5 eV of the Fermi level it is lowest (0.087) at +0.15 eV."]}, "run_times": {"this_property": ["Our DFT code, r²SCAN single point with density of states (4 atoms, 11×11×11 k-mesh, 19×19×19 k-mesh for the density of states): 26 s on 4 vCPUs (AMD EPYC)."]}}